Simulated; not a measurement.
{"formula": "Sc12Co6Sn", "space_group": "Im-3", "property": "plasma frequency and Fermi velocity", "method": {"name": "r²SCAN", "program": "The DFT code and BoltzTraP2 26.3.1", "known_error": "In our tests on 28 metals, its plasma frequencies missed the measured ones by 13% in the median and were mostly too high, most of all in the magnets Fe and FeSn, at 1.7 and 2.6 times the measured."}, "notes": ["BoltzTraP2 interpolated the bands from 249 irreducible k-points. The sums over the Fermi surface are at 300 K, without spin–orbit coupling. The plasma frequency is Drude's, unscreened. All electrons are taken to have one mean free path λ, which isn't calculated. Correlations that make electrons heavier are left out.", "These are the figures of the magnetic order that is given, and can change much with that order.", "The remaining notes are on the crystal's structure and ground state.", "r²SCAN puts the magnetic metals Cr, Fe and Co too low in energy beside many of their compounds, so one that has been made can seem unstable, most of all where that element is among its competing phases.", "r²SCAN can give a metal moments that are too large, or that the real one lacks, and can choose the wrong order."], "values": {"plasma_frequency_eV": 1.26, "rms_fermi_velocity_1e5_m_per_s": 1.74, "resistivity_times_mean_free_path_1e-16_ohm_m2": 58.1, "spin_polarisation_of_current_percent": 11}, "structure": {"cell": {"a": 8.982}, "sites": [["Sc", "24g", 0, 0.198, 0.2969], ["Co", "12e", 0.1186, 0, 0.5], ["Sn", "2a", 0, 0, 0]], "relaxed_in": "r²SCAN", "starting_structure": "a calculated one from the Alexandria database"}, "ground_state": {"method": "r²SCAN", "program": "dft", "energy_above_hull_meV_per_atom": 37, "magnetic_order": "ferrimagnetic"}, "notes_on_the_results": {"notes": ["The mean plasma frequency is 0.94 eV for the majority spin and 0.84 eV for the minority spin, which add in squares. In these sums the two spins have 0.23 and 0.15 states per eV and atom, with root-mean-square velocities of 1.67 and 1.83 × 10⁵ m/s. With one relaxation time, the current's spin polarisation is 11%, in favour of the majority spin."]}, "run_times": {"this_property": ["r²SCAN single point with band energies, 7 runs (19 atoms, 256 k-points, spin-polarised): from 42 s (bands at 45 k-points) to 2.4 min (bands at 320 k-points) on 16 vCPUs, summing to 10 min.", "BoltzTraP2, band interpolation and Boltzmann transport, 4 runs (19 atoms, 18 bands): from 5 s (18 irreducible k-points) to 6 s (249 irreducible k-points) on 4 vCPUs (Intel Xeon), summing to 23 s.", "Together these used 2.8 vCPU-hours."]}}